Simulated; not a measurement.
{"formula": "Sc2SnS4", "space_group": "Cmcm", "property": "effective masses", "method": {"name": "r²SCAN without spin–orbit coupling or phonons, as the bare bands' conductivity masses, averaged over each edge's carriers at 300 K", "program": "The DFT code and BoltzTraP2 26.3.1", "known_error": "In our tests against HSE06 with spin–orbit coupling, r²SCAN's mean masses were 8% off for the electrons of 12 semiconductors and 13% off for the holes of nine, which were mostly too light."}, "notes": ["A carrier's mass is the harmonic mean over directions.", "The distance to the next band is the least at one k-point, among the states within 0.1 eV of the edge.", "Coordinates of k are in the reciprocal axes of the conventional cell."], "values": {"electron_mass_mₑ": 0.68, "electron_masses_by_direction_mₑ": {"along a": 0.4, "along b": 0.72, "along c": 1.9}, "electron_density_of_states_mass_mₑ": 0.75, "effective_density_of_conduction_states_at_300_K_per_cm3": 1.6e+19, "conduction_bottom_at": "zone-boundary point k = (0, 1, 0)", "distance_to_the_next_conduction_band_eV": 0.01, "hole_mass_mₑ": 0.54, "hole_masses_by_direction_mₑ": {"along a": 0.37, "along b": 0.46, "along c": 1.5}, "hole_density_of_states_mass_mₑ": 0.59, "effective_density_of_valence_states_at_300_K_per_cm3": 1.1e+19, "valence_top_at": "Γ", "distance_to_the_next_valence_band_eV": 0.21}, "structure": {"cell": {"a": 3.758, "b": 12.43, "c": 12.878}, "sites": [["Sc", "8f", 0, 0.361, 0.0625], ["Sn", "4c", 0, 0.0921, 0.25], ["S", "4a", 0, 0, 0], ["S", "4c", 0, 0.4396, 0.25], ["S", "8f", 0, 0.2665, 0.6121]], "relaxed_in": "r²SCAN", "starting_structure": "a calculated one from the Alexandria database"}, "ground_state": {"method": "r²SCAN", "program": "dft", "energy_above_hull_meV_per_atom": 39, "magnetic_order": "none"}, "notes_on_the_results": {"notes": ["The remaining notes are on the crystal's structure and ground state.", "At its size, the gap in r²SCAN is typically 20 to 40% too narrow, by our tests, and can be under half the real one."]}, "run_times": {"this_property": ["r²SCAN single point with band energies, 6 runs (14 atoms, 80 k-points): from 11 s (bands at 78 k-points) to 23 s (bands at 320 k-points) on 16 vCPUs (AMD EPYC), summing to 1.7 min.", "BoltzTraP2, band interpolation and Boltzmann transport (14 atoms, 4 bands, 494 irreducible k-points): 16 s on 4 vCPUs (AMD EPYC).", "Together these used 28 vCPU-minutes."]}}